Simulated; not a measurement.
{"film": "amorphous In–Ga–Zn oxide (In:Ga:Zn = 5:1:3)", "defect": "an oxygen vacancy", "method": "Plane-wave PAW DFT in VASP 6.6.1, with the potentials In_d, Ga_d_GW, Zn, O and H, at 450 eV, in a periodic amorphous cell of about 72 metal atoms, made self-consistent at the one k-point (¼, ¼, ¼). Each run begins with a rough one in PBEsol, which in a charged cell gives a BRMIX warning, as it starts from neutral atoms. Every run is a single point at a structure that r²SCAN relaxed in our DFT code, in a cell that a learned potential had quenched. A defect's structure is a minimum from a search about one site. It needn't be the lowest there, nor its charge the stable one. The cell has one defect for about 100 O, and a uniform background cancels any charge. Its O are matched to the perfect film's by the least movement, which also names any vacant site, and a distance from the defect is from the nearest of that site and its H. The O K edge is the absorption of X-rays by one O's 1s electron, in the dipole approximation, as the mean of three polarisations. The cell is made self-consistent, without spin, with a whole 1s electron or half of one taken from that O and from the cell, in the meta-GGA r²SCAN or LAK. With that density held, the empty levels are found at four special k-points. A line's energy is its level, plus the cost in total energy of the whole hole in the same functional, plus one constant for each method, which puts crystalline ZnO's highest peak at 537.6 eV, the median of seven published spectra, which span 1.1 eV. Lines are Gaussians, 1 eV wide at half height, and there are no vibrations or excitations of a second electron. Everything is for 528 to 548 eV. The edge is where the cross-section first reaches 0.25 Mb, the mean energy is weighted by it, and a peak is a maximum that stands out by 3% of the highest. An initial-state shift is the depth of r²SCAN's 1s level with no hole, less the mean in the perfect cell. For that, the levels of the half of the atoms that lie furthest from the defect are aligned with the perfect cell's. The O is the hydroxyl's, or at a vacancy the one within 4 Å whose level the vacancy changes most, up or down. It's compared with the O at the same site of the perfect film. A film's spectrum would be the mean over all its O. In, Ga and Zn count as bonded to O within 2.65, 2.35 and 2.5 Å, and to H within 2.45, 2.2 and 2.25, and H to O within 1.3.", "film's_making": "The film is modelled by 6 cubic, periodic and stoichiometric cells of 168 atoms, with no surface and no hydrogen of their own. A learned potential cooled each from a melt, at 10 K/ps from 1,900 to 700 K, at no pressure. 2 more of this film's cells were dropped for beginning to crystallise. r²SCAN relaxed the cells to zero pressure, though a cube keeps a shear stress of about 1 GPa, and aged them: it put a vacancy (neutral, and +2) or a proton at each O, or a hydride beside each metal atom, relaxed, undid that and relaxed again, and kept any form that was over 0.04 eV lower with no O–O or metal–metal bond. A wider search can still find lower ones. A sputtered or ALD film isn't made so, and its structure may differ.", "known_errors": "At three sites in r²SCAN with a whole hole, a 3×3×3 mesh in place of the four k-points changed the cross-section by 1% on average, and moved the edge and peaks by at most 0.1 eV, though a faint peak can come or go. No larger cell was tried, and no second code has repeated a spectrum.", "lab_check": "Six measured peaks of crystalline β-Ga₂O₃, In₂O₃ and Mg(OH)₂ were compared with our nearest ones. On the scale that we had fixed beforehand, from the highest peaks of ZnO and MgO, r²SCAN's with a whole hole were 1.0 eV off on average, or 30% of the peaks' spacing, which misses our bar of 15%. That matched different peaks of MgO, so after seeing the spectra we set the scale here on ZnO alone. On it the miss is 0.5 eV (15%) with a whole hole in either functional, which is no fresh test. Half a hole does as well on the oxides, but gives no separate first peak in the hydroxide. The heights weren't checked, and we found no measured spectrum of a film like these or of a defect.", "series": "O K edges: oxygen vacancies in amorphous In–Ga–Zn oxide (In:Ga:Zn = 5:1:3)", "cell": {"name": "cell 5, site 160", "atoms_with_no_defect": "In40 Ga8 Zn24 O96", "side_Å": 12.97, "film's_density_g/cm³": 6.31}, "charge": "0", "metals_about_the_vacant_site_in_the_perfect_film": "In2GaZn", "atoms_within_4_Å_of_the_defect_or_described_below,_by_their_numbers_in_this_cell,_xyz_in_Å": "the vacant site: 0.00 0.00 0.00; In 1: -1.29 0.86 -0.69; In 14: 1.72 0.81 -0.36; Zn 49: -0.41 1.22 2.25; O 108: -0.91 -0.59 2.43; O 164: -1.40 2.21 1.00; O 156: -2.85 -0.38 0.04; O 134: 1.51 -0.35 -2.63; Ga 46: -2.40 -1.34 1.55; O 97: -0.51 -2.64 -1.76; O 152: 1.43 -2.82 0.72; Ga 43: -0.15 -3.25 -0.14; In 22: -0.43 -1.07 -3.07; O 132: 1.23 3.12 0.18; O 126: 3.38 -0.63 -0.24; O 111: -1.65 -3.01 0.95; O 81: -1.80 2.30 -2.10; O 91: -2.33 -0.37 -2.72; O 112: 3.03 1.28 1.51; O 72: 2.69 2.03 -1.88; Ga 41: 3.01 -2.43 -0.29; O 137: 1.03 1.95 3.21", "O": "atom 91", "is": "the most changed O within 4 Å", "neighbours_(and_how_many_O_each_metal_has)": "Zn at 1.92 Å (4 O), In at 2.06 Å (5 O), In at 2.18 Å (5 O), In at 2.59 Å (4 O)", "from_the_defect_Å": 3.6, "in_the_perfect_film": "Zn at 1.98 Å (4 O), In at 2.10 Å (5 O), In at 2.26 Å (5 O), In at 2.28 Å (5 O)", "moved_from_there_Å": 0.15, "initial-state_shift_in_r²SCAN_eV": -0.24, "of_which_the_change_from_the_perfect_film_eV": -0.5, "absorption_in_the_perfect_film": {"cross-section_in_Mb_at_every_0.5_eV_from_528_eV": {"r²SCAN, whole hole": "0.00 0.00 0.00 0.00 0.00 0.02 0.08 0.21 0.43 0.70 0.98 1.14 1.10 0.94 0.67 0.46 0.45 0.52 0.59 0.64 0.68 0.67 0.69 0.68 0.65 0.61 0.53 0.44 0.38 0.34 0.35 0.37 0.34 0.33 0.35 0.36 0.36 0.35 0.34 0.33 0.32", "r²SCAN, half a hole": "0.00 0.00 0.00 0.00 0.02 0.06 0.14 0.27 0.43 0.68 0.97 1.18 1.25 1.04 0.74 0.60 0.62 0.67 0.68 0.72 0.76 0.83 0.84 0.82 0.85 0.80 0.68 0.54 0.45 0.44 0.46 0.43 0.40 0.42 0.43 0.42 0.41 0.39 0.38 0.36 0.36", "LAK, whole hole": "0.00 0.00 0.00 0.00 0.01 0.03 0.09 0.23 0.46 0.71 0.99 1.13 1.06 0.91 0.64 0.44 0.43 0.50 0.56 0.60 0.64 0.64 0.66 0.66 0.63 0.59 0.51 0.43 0.38 0.33 0.34 0.36 0.34 0.33 0.35 0.36 0.36 0.35 0.33 0.32 0.32"}, "peaks_in_eV_(and_Mb)": {"r²SCAN, whole hole": "533.6 (1.15), 539.1 (0.70)", "r²SCAN, half a hole": "533.9 (1.26), 540.0 (0.85)", "LAK, whole hole": "533.5 (1.13), 539.2 (0.66)"}, "edge_eV": {"r²SCAN, whole hole": 531.61, "r²SCAN, half a hole": 531.42, "LAK, whole hole": 531.55}, "mean_energy_eV": {"r²SCAN, whole hole": 538.32, "r²SCAN, half a hole": 538.45, "LAK, whole hole": 538.29}}, "absorption_with_the_defect": {"cross-section_in_Mb_at_every_0.5_eV_from_528_eV": {"r²SCAN, whole hole": "0.00 0.00 0.00 0.00 0.02 0.10 0.30 0.43 0.48 0.58 0.71 0.79 0.83 0.77 0.63 0.56 0.55 0.57 0.60 0.65 0.64 0.61 0.57 0.57 0.64 0.69 0.65 0.58 0.50 0.42 0.39 0.34 0.33 0.35 0.37 0.37 0.36 0.35 0.34 0.35 0.37", "r²SCAN, half a hole": "0.00 0.00 0.00 0.02 0.08 0.25 0.42 0.46 0.49 0.61 0.73 0.84 0.91 0.83 0.72 0.69 0.68 0.67 0.69 0.71 0.73 0.69 0.64 0.70 0.83 0.85 0.78 0.69 0.60 0.53 0.45 0.41 0.42 0.43 0.43 0.44 0.42 0.39 0.39 0.40 0.43", "LAK, whole hole": "0.00 0.00 0.00 0.00 0.02 0.12 0.32 0.43 0.49 0.59 0.71 0.79 0.83 0.74 0.58 0.52 0.54 0.55 0.56 0.61 0.61 0.58 0.55 0.55 0.61 0.65 0.63 0.56 0.48 0.41 0.37 0.34 0.32 0.34 0.36 0.36 0.36 0.35 0.34 0.35 0.38"}, "peaks_in_eV_(and_Mb)": {"r²SCAN, whole hole": "534.0 (0.84), 537.6 (0.65), 540.5 (0.69), 545.2 (0.37)", "r²SCAN, half a hole": "533.9 (0.91), 538.0 (0.73), 540.3 (0.86), 545.5 (0.44)", "LAK, whole hole": "534.0 (0.83), 537.7 (0.61), 540.6 (0.66), 545.3 (0.36)"}, "edge_eV": {"r²SCAN, whole hole": 530.89, "r²SCAN, half a hole": 530.5, "LAK, whole hole": 530.83}, "mean_energy_eV": {"r²SCAN, whole hole": 538.5, "r²SCAN, half a hole": 538.55, "LAK, whole hole": 538.47}}, "change_from_the_perfect_film_eV": {"edge": {"r²SCAN, whole hole": -0.72, "r²SCAN, half a hole": -0.92, "LAK, whole hole": -0.72}, "mean energy": {"r²SCAN, whole hole": 0.18, "r²SCAN, half a hole": 0.1, "LAK, whole hole": 0.17}}, "run_times": ["r²SCAN ground state, with core levels and field gradients, in VASP, 2 runs (167 to 168 atoms): 748 to 848 s each on 16 vCPUs (AMD EPYC, Intel Xeon).", "r²SCAN single point with a core hole, and its absorption at that density, in VASP, 2 runs (167 to 168 atoms): 2,129 to 2,817 s each on 16 vCPUs (AMD EPYC, Intel Xeon).", "r²SCAN single point with half a core hole, and its absorption at that density, in VASP, 2 runs (167 to 168 atoms): 2,452 to 2,491 s each on 16 vCPUs (AMD EPYC).", "LAK single point with a core hole, and its absorption at that density, in VASP, 2 runs (167 to 168 atoms): 1,782 to 1,851 s each on 16 vCPUs (AMD EPYC).", "LAK ground state, with core levels and field gradients, in VASP, 2 runs (167 to 168 atoms): 760 to 884 s each on 16 vCPUs (AMD EPYC)."]}